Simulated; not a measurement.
{"formula": "CaIn2", "space_group": "P6_3/mmc", "property": "surface energy and work function", "of": {"face": "(1 0 -1 2)", "termination": "In, with In at 0.57 Å and 2 Ca at 0.77 Å beneath it as cut"}, "method": {"name": "r²SCAN on a slab", "program": "dft", "known_error": "In our r²SCAN tests, work functions were 0.2 eV too low on average and up to 0.7 (37 faces of 16 crystals), and five elements' mean surface energies within 21% of measurement; compounds' are untested."}, "notes": ["The surface stress is rough: in our test on one face of a metal, it went from 0.8 to 1.9 N/m with the mesh and the thickness.", "The cut breaks 21.3 Ca–In (3.23 to 3.67 Å), 7.1 In–In (2.93 to 3.12 Å) and 3.5 Ca–Ca (3.90 Å) bonds per nm², for the two new faces together.", "The slab is bare and stoichiometric. A learned potential (PET-OMat) chose its cut and starting positions, from which r²SCAN relaxed it. A reconstruction may have been missed, and no other thickness was tried."], "caution": "The crystal's structure or ground state is in some doubt; see the notes after the results.", "structure": {"cell": {"a": 4.899, "c": 7.804}, "sites": [["Ca", "2b", 0, 0, 0.25], ["In", "4f", "1/3", "2/3", 0.0498]], "relaxed_in": "r²SCAN", "starting_structure": "a calculated one from the Materials Project", "slab": {"atoms": 30, "thickness_A": 14.4, "surface_cell": {"a": 4.9, "b": 11.53, "gamma": 90.0}}}, "values": {"surface_energy_J_per_m2": 0.78, "work_function_eV": 3.46, "tensile_surface_stress_averaged_over_directions_N_per_m": 0.5, "outer_atoms_move_out_from_slab_middle_A": {"In": -0.49}}, "ground_state": {"method": "r²SCAN", "program": "dft", "energy_above_hull_meV_per_atom": 0, "magnetic_order": "none"}, "notes_on_the_results": {"notes": ["The remaining notes are on the crystal's structure and ground state.", "Learned potentials relaxed some other structures of this formula and put them higher, and DFT didn't calculate them, so one may still be lower."]}, "run_times": {"this_property": ["The learned potential PET-OMat, first guess at the structure, which DFT may not use (6 atoms): 8 s on 4 vCPUs (AMD EPYC).", "The learned potential PET-OMat, screening and relaxations of candidate slabs, 3 runs (at most 112 atoms): from 26 s (1 face) to 2.5 min (12 faces) on 16 vCPUs (AMD EPYC), summing to 3.8 min.", "r²SCAN relaxation in a fixed cell, 5 runs (cell with vacuum): from 14 s (12 atoms, 64 k-points, 5 steps) to 65 s (30 atoms, 32 k-points, 5 steps) on 16 vCPUs (AMD EPYC), summing to 3.5 min.", "r²SCAN single point, 5 runs: from 20 s (12 atoms, 756 k-points) to 61 s (24 atoms, 84 k-points, cell with vacuum) on 16 vCPUs (AMD EPYC), summing to 3.1 min.", "r²SCAN single point, 4 runs: from 15 s (6 atoms, 1,296 k-points) to 71 s (6 atoms, 1,380 k-points) on 4 vCPUs (AMD EPYC), summing to 3.0 min.", "Together these used 3.0 vCPU-hours.", "These runs were for 5 cuts of its faces together."]}}